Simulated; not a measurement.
{"formula": "TiCoNiSn", "space_group": "F-43m", "property": "magnetocrystalline anisotropy and orbital moments", "method": {"name": "r²SCAN with spin–orbit coupling, in the projected form, by second variation, summed by tetrahedra", "program": "dft", "known_error": "On 20 ferromagnetic metals in our tests, given their measured structures and orders, it had the measured easy direction for 16 and the anisotropy constant within a factor of two for 10, but another order can reverse its sign. r²SCAN has no unique form for spins that can tilt. On 60 random magnets with small cells, in the DFT code but with smearing, older PAW data and coarser k-meshes, the spin–orbit part in its multicollinear form, which we trust less, differed from the projected form's by a median of 21%, and had the other sign for 6. In the projected form, second variation came within 10% of self-consistent runs for 56 of the 58 of those that had both."}, "notes": ["In the calculated order, spins are opposed in half of the Co–Co pairs at 4.30 Å and in all at 6.08 Å. The real crystal's pattern can be another.", "The anisotropy is for 0 K, and includes the dipolar energy. We haven't tested the orbital moments against measurements.", "The remaining notes are on the crystal's structure and ground state.", "r²SCAN puts the magnetic metals Cr, Fe and Co too low in energy beside many of their compounds, so one that has been made can seem unstable, most of all where that element is among its competing phases.", "r²SCAN can give a metal moments that are too large, or that the real one lacks, and can choose the wrong order."], "caution": "Some of these results are doubtful; see the notes after them.", "values": {"anisotropy_constant_MJ_per_m3": -0.068, "anisotropy_energy_meV_per_magnetic_atom": -0.024, "easy_plane_at_right_angles_to": "[1 −1 1]", "direction_is_clear_of_the_k_point_error": true, "orbital_moments_μB": {"spins along [1 −1 1]": {"Ti": 0.013, "Co": 0.051, "Ni": 0.006}, "spins along [110]": {"Ti": -0.001, "Co": 0.055, "Ni": 0.007}}}, "structure": {"cell": {"a": 6.081}, "sites": [["Ti", "4a", 0, 0, 0], ["Co", "4c", 0.25, 0.25, 0.25], ["Ni", "4d", 0.75, 0.75, 0.75], ["Sn", "4b", 0.5, 0.5, 0.5]], "relaxed_in": "r²SCAN", "starting_structure": "a calculated one from the Materials Project"}, "ground_state": {"method": "r²SCAN", "program": "dft", "energy_above_hull_meV_per_atom": 82, "magnetic_order": "antiferromagnetic"}, "notes_on_the_results": {"notes": ["Spin–orbit coupling is added to the collinear state by second variation. In r²SCAN the spin moments within atomic spheres are Co ±1.47, Ni ±0.14 μB.", "The spins lie in the plane at right angles to [1 −1 1]. Along [1 −1 1] they cost 0.0238 meV per magnetic atom more, so K = −0.068 MJ/m³, to within about 0.007 from the k-points and how they are summed. The order has less symmetry than the crystal, and this is for the domain whose spins are reversed by the shortest step along [101] and kept by that along [011].", "In meV per magnetic atom, the energy along [110] less that along [1 −1 1] is made of −0.0170 from spin–orbit coupling in second variation with smearing, +0.0046 from removing the smearing and −0.0114 from the dipolar fields between the atoms (without a sample's shape). Half the change in each element's spin–orbit energy is Ti −0.0027, Co −0.0305, Ni −0.0202, Sn +0.0378. That splits what two elements cause together equally between them, and would add up to the first part if second order were exact.", "Orbital moments are means over a site's atoms, projected on orthogonalised (Löwdin) atomic orbitals, in second variation, and positive where parallel to the atom's spin.", "The elements' parts nearly cancel, so second variation may be far off a self-consistent result.", "The dipolar part is summed over the spin density of the run without spin–orbit coupling. It leaves out each atom's field on itself, taking an atom to be all the points that lie nearest to it. With touching spheres as the atoms, it would be −0.0116 meV per magnetic atom, in place of −0.0114.", "In its projected form, r²SCAN sees the spin density only along the direction that is being tested, so a tilt of the spins away from that direction has no exchange field.", "The finest k-mesh has 3,136 points. The directions' energies are summed on it by tetrahedra, which have no smearing but converge more slowly with the k-mesh. The density, the spin and orbital moments and the elements' shares have a Gaussian smearing of 0.1 eV. The PAW data and the cutoff, of 561 eV, are the defaults of the DFT code.", "The remaining notes are on the crystal's structure and ground state.", "In its magnetic order, a distortion shifts atoms by up to 0.02 Å, which is averaged out in the structure that is given."]}, "run_times": {"this_property": ["r²SCAN single point (8 atoms, 392 k-points, spin-polarised): 31 s on 4 vCPUs (Intel Xeon).", "NumPy and SciPy, dipolar sum over the spin density: 4 s on 4 vCPUs (Intel Xeon).", "r²SCAN single point with force-theorem magnetic anisotropy, continued from the converged state, 2 runs (8 atoms, 392 k-points, spin-polarised): 2.4 min and 7.6 min (3,136-point k-mesh for the non-self-consistent bands) on 4 vCPUs (Intel Xeon).", "Together these used 42 vCPU-minutes."]}}